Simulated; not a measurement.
{"formula": "PuOBr", "space_group": "P4/nmm", "property": "refractive index and optical absorption", "method": {"name": "r²SCAN by independent particles, moved to HSE06's gap, without excitons, local fields, phonons or spin–orbit coupling", "program": "dft", "known_error": "We have no test on magnets, and in our tests on 54 other crystals with direct gaps over 1.2 eV, it missed the refractive index measured below the gap by 3% on average."}, "notes": ["Spin–orbit coupling, which is left out, splits a partly filled f shell, and may change the gap and this spectrum markedly.", "The onsets share the error of HSE06's gap. We have no test on such magnets, and in our tests on four magnetic dioxides of actinides HSE06 missed the measured gap by 0.3 eV on average.", "The remaining notes are on the crystal's structure and ground state.", "A partly filled 5f shell has several states in r²SCAN, and a calculation can end in one that is up to 0.1 eV per atom above the lowest, with another gap and another ranking of the magnetic orders.", "r²SCAN puts the filled 5f levels of plutonium too high and the empty ones too low, so the real gap may be much wider than r²SCAN's, as it was by 1.5 to 2 eV in our tests of three dioxides.", "The ground state's two gaps alone don't show whether spin–orbit coupling has inverted the bands.", "With spin–orbit coupling a gap in r²SCAN is usually too narrow, unless the bands are inverted, so it needn't be nearer the real one than the gap without.", "r²SCAN can choose the wrong magnetic order, or give one to a crystal that really has none."], "caution": "Some of these results are doubtful; see the notes after them.", "structure": {"origin_choice": 2, "cell": {"a": 3.96, "c": 8.407}, "sites": [["Pu", "2c", 0.25, 0.25, 0.1465], ["O", "2a", 0.75, 0.25, 0], ["Br", "2c", 0.25, 0.25, 0.6636]], "relaxed_in": "r²SCAN", "starting_structure": "a measured one from the Crystallography Open Database"}, "values": {"refractive_index_at_long_wavelengths": 2.06, "electronic_permittivity": 4.25, "refractive_index_at_589_nm": 2.14, "refractive_index_at_589_nm_by_polarisation": {"across c": 2.2, "along c": 2.02}, "birefringence_at_long_wavelengths": 0.165, "birefringence_at_589_nm": 0.237, "abbe_number": 12, "onset_of_direct_absorption_at_1_per_μm_eV": 2.86, "onset_above_band_gap_eV": 0.0, "onset_of_direct_absorption_at_10_per_μm_eV": 3.01, "direct_absorption_at_589_nm_per_μm": 0, "efficiency_of_an_ideal_solar_cell_0.5_μm_thick_by_direct_absorption_percent": 6.3}, "ground_state": {"method": "r²SCAN", "program": "dft", "energy_above_hull_meV_per_atom": 0, "magnetic_order": "antiferromagnetic"}, "notes_on_the_results": {"notes": ["Every transition is moved up by 2.34 eV, which makes the least direct gap 2.86 eV, as in HSE06. That is also its band gap.", "The transition across r²SCAN's least direct gap, at Γ, is forbidden or nearly so: its Kane energy 2|p|²/m is under 0.01 eV. No transition at that point up to 3.0 eV higher has a mean Kane energy of 1 eV.", "Some polarisation reaches 1 per μm at 2.86 eV, and at 2.98 eV all of them do, a spread of 0.12 eV. By axis, it is first reached at 2.86 eV across c and 2.97 eV along c.", "Up to 10 eV, the mean ε₂, smoothed, has 5 peaks, of which the lowest in energy and the most prominent are 1.6 at 3.1 eV, 1.1 at 4.2 eV, 2.5 at 6.5 eV and 5.2 at 9.7 eV.", "Sunlight (AM1.5G) offers 2.7 mA/cm² above the band gap of 2.85 eV, of which a film 500 nm thick on a mirror, with no reflection at its front, absorbs 2.7. With only the radiative loss of a perfect absorber with that gap, a film's efficiency would be 6.3%. That is as uncertain as the absorption near the edge.", "The shift exceeds the gap that it corrects, so the strength of the absorption near the edge is uncertain. Where that absorption is strong, the index is uncertain too, even at long wavelengths. In a magnet one shift for all transitions is crude, and those within an ion's own shell, which colour many such crystals, are missing. Its magnetic order, with its orbitals, has less symmetry than the given structure, and so adds to any difference between polarisations. Domains, or warmth, would average that part out. Local fields would lower the index and the absorption most for light polarised perpendicular to its layers. In our tests on four layered semiconductors, that index less the one within the layers was 0.2 to 0.6 too high, so a large birefringence may be half the real one, and a small one many times too small or of the wrong sign. With Pu, spin–orbit coupling could lower the edge by as much as 1.2 eV. If p, d or f levels of Pu form a band edge, spin–orbit coupling mixes them, which can brighten a weak or forbidden transition, though not one that parity forbids, and can shrink the spread between polarisations. r²SCAN misplaces the f levels of Pu, so the transitions from or to them are unreliable.", "The order of its spins splits polarisations that the given structure makes alike, so the spread of the onsets is unsure, and the birefringence may owe something to that order.", "The remaining notes are on the crystal's structure and ground state.", "Its volume ends 8% larger and its cell's c ends 11% longer than in the measured structure from which it began, which is beyond the usual error.", "The ground state's moments on plutonium are the spins alone, without the orbital moments that spin–orbit coupling brings. The real moments on plutonium, and their order, may be quite different, or they may vanish.", "A distortion to a lower symmetry strains the crystal by up to 0.6% and shifts atoms by up to 0.06 Å, which is averaged out in the structure that is given."]}, "run_times": {"this_property": ["HSE06 single point with band energies, 2 runs (6 atoms, 60 k-points, bands at 8 k-points, spin-polarised): 4.9 to 25 min each on 16 vCPUs (AMD EPYC).", "PBEsol+U single point, 3 runs (6 atoms, 18 k-points, spin-polarised): 9 to 22 s each on 4 vCPUs (AMD EPYC), summing to 52 s.", "PBEsol+U search for the lowest filling of the orbitals (6 atoms, 18 k-points, spin-polarised, light settings): 87 s on 4 vCPUs (AMD EPYC).", "r²SCAN single point with independent-particle optics, 2 runs (6 atoms, 294 k-points, spin-polarised): 3.6 min (1 k-point for the optics, 34 empty bands) and 13 min (50 empty bands) on 4 vCPUs (AMD EPYC).", "Together these used 9.2 vCPU-hours."]}}